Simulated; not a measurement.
{"formula": "Y2Pd3Ag4", "space_group": "C2/m", "property": "orbital make-up of the electronic states", "method": {"name": "r²SCAN, with Löwdin's projections of the states", "program": "our DFT code", "known_error": "In our tests on 61 crystals, our DFT code and VASP agreed within 0.05 eV on a centre and 1 point on a share nine times in ten, but another choice of orbitals often changes a share by 10 to 60% of itself, and typically moves a centre by 0.1 eV, or by 0.3 for an early metal's d and 0.7 for a metal's p."}, "notes": ["Our DFT code projects the states on free atoms' orbitals, made orthogonal by Löwdin's method, and our own script averages over energy, so counts and shares are approximate.", "A shell's centre is the mean energy of the middle 80% of its filled states, over all its element's atoms, and its marks are the means around their 10% and 90% points. Its count includes its share of the bonds, so a formally empty shell has one too.", "Energies are from the Fermi level, and states are counted down to −12 eV, or −17 for Y 4d. A shell may have gaps between its marks, so its centre is a mean and needn't be a level. Weight in a distant band can pull a mark far out, and the centre too.", "Densities of states are of both spins, and are converged to about 5%, except beside narrow peaks and in dips. Those at the Fermi level are averaged over about 0.1 eV, so beside a steep edge they take in its tail.", "The d shell of Y is wide enough to take in part of the neighbours' states, so its weight in the filled states and at the Fermi level can be too high."], "caution": "Some of these results are doubtful; see the notes after them.", "values": {"filled_shells": {"Y 4d": {"electrons_per_atom": 2.1, "centre_eV": -2.74, "lower_mark_eV": -5.5, "upper_mark_eV": -0.3}, "Pd 4d": {"electrons_per_atom": 9.4, "centre_eV": -2.84, "lower_mark_eV": -4.5, "upper_mark_eV": -1.8}, "Ag 4d": {"electrons_per_atom": 9.8, "centre_eV": -5.04, "lower_mark_eV": -5.8, "upper_mark_eV": -3.5}}, "states_at_the_fermi_level_per_eV_per_atom": 0.41, "mean_states_per_eV_per_atom_in_ranges_from_the_fermi_level": {"−1.5 to 0 eV": 0.39, "−0.3 to 0 eV": 0.4, "0 to 0.3 eV": 0.39, "0 to 1.5 eV": 0.35}, "shares_at_the_fermi_level_percent": {"Y 4d": 39, "Pd 4d": 13, "Ag 4d": 5, "the rest": 44}, "states_at_the_fermi_level_per_eV_per_atom_of_its_element": {"Y 4d": 0.73, "Pd 4d": 0.16, "Ag 4d": 0.043}}, "structure": {"cell": {"a": 9.837, "b": 4.191, "c": 8.85, "beta": 114.38}, "sites": [["Y", "4i", 0.3294, 0, 0.7651], ["Pd", "2a", 0, 0, 0], ["Pd", "4i", 0.3418, 0, 0.4448], ["Ag", "4i", 0.0036, 0, 0.3392], ["Ag", "4i", 0.3325, 0, 0.1105]], "relaxed_in": "r²SCAN", "starting_structure": "a calculated one from the Alexandria database"}, "ground_state": {"method": "r²SCAN", "program": "our DFT code", "energy_above_hull_meV_per_atom": 66, "magnetic_order": "none"}, "notes_on_the_results": {"notes": ["Within 1.5 eV of the Fermi level the density of states, per eV and atom and averaged over about 0.1 eV, is highest (0.56) at the lower end of that range. Within 1.5 eV of the Fermi level it is lowest (0.26) at +0.75 eV.", "The rest of the states lies in shells that aren't named, such as most elements' outer s, or in no orbital, as between the atoms. At the Fermi level it is so large that the named shells are a poor description. Most metals' empty p shells aren't projected on, so their neighbours' counts and shares take in part of that weight."]}, "run_times": {"this_property": ["Our DFT code, r²SCAN single point with density of states (9 atoms, 10×10×10 k-mesh, 18×18×18 k-mesh for the density of states): 96 s on 16 vCPUs (AMD EPYC)."]}}